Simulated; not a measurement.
{"material": "amorphous Si₅₆N₄₄ at 2.440 g/cm³", "family": "covalent amorphous films", "design": {"base": "Si", "second": "N", "second_percent": 44, "third": null, "third_percent": 0, "fourth": null, "fourth_percent": 0, "packing": 87}, "nominal_atomic_percent": {"N": 44.0, "Si": 56.0}, "method": "One cell of this glass, which learned potentials quenched from the melt and DFT then relaxed. One cell's values scatter about the glass's. Springs hindered gas molecules from forming while it was hot, and where there is Si they also hinder any O from bonding to C or H. The density is an input. So fast a quench leaves far more dangling bonds than a real film has, and the composition may really crystallise or unmix. VASP then calculated the cells in r²SCAN+rVV10 at one k-point, without spin. A cell counts as relaxed if no force is over 0.15 eV/Å. A learned potential proposes how the ions follow a strain or a field, and directions in which it slides are pinned. That can leave one cell's modulus a fifth too high. The moduli are Voigt's averages, an upper bound. Neighbours are counted within 0.4 Å of the sum of their covalent radii but not across four-membered rings, and their means are over the atoms other than hydrogen. The mean bond length averages each kind of bond's median, and leaves out bonds to hydrogen. The formation energy is from the elements' crystals and molecules, whose runs had their own cutoff and k-meshes, with no correction. The electrons' responses are plain r²SCAN's. The spectrum is of independent electrons on a finer mesh, with the empty bands raised by HSE06's shift. The index is at 633 nm, from ε∞ in a finite field, with that spectrum's dispersion. A defect's absorption can pull a cell's index below √ε∞.", "check_against_measurements": {"summary": "Against measurements on deposited films, at their measured densities, this method's mean error, and its root-mean-square error in a change, were: Young's modulus 15% high and 31% (9 cases, and 4 with no value); index 31% high and 76% (10 cases, and 7 with no value); dielectric constant κ 4% low and 23% (13 cases, and 1 with no value). Over amorphous materials of all sorts, they were 1% high and 2% for 50 bond lengths, and 1% high and 13% for 53 coordination numbers. The index did no better than predicting no change. No formation energy or thermal conductivity was compared.", "properties": {"Young's modulus": {"bar": "missed, with an error in a change of 31%, against a bar of 22% and 143% for predicting no change", "least_change_taken_as_resolved": "37%"}, "dielectric constant κ": {"bar": "missed, with an error in a change of 23%, against a bar of 15% and 40% for predicting no change", "least_change_taken_as_resolved": "27%"}, "mean bond length": {"bar": "missed, with an error in a change of 2.7% among films, against a bar of 2% and 22% for predicting no change", "least_change_taken_as_resolved": "4%"}, "mean coordination number": {"bar": "missed, with an error in a change of 13% (15% among films), against a bar of 10% and 69% for predicting no change", "least_change_taken_as_resolved": "17%"}}, "failed": {"refractive index": "an error in a change of 76%, against a bar of 3.5% and 18% for predicting no change"}}, "atoms_in_the_cell": {"N": 44, "Si": 56}, "density_g_per_cm3": 2.44, "youngs_modulus_gpa": 163.548, "mean_coordination": 3.5, "mean_bond_length_angstrom": 1.914, "formation_energy_ev_per_atom": -0.694, "pressure_gpa": -5.678, "bulk_modulus_gpa": 90.276, "shear_modulus_gpa": 68.255, "hse06_gap_between_levels_at_gamma_ev": 0.638, "failures": ["It gave no response to a field. Its ε∞ was very uneven or far too large, as a level in the gap can make it, and is left out."], "structure_from_the_learned_potential": {"cubic_cell_side_angstrom": 11.421, "positions_angstrom": {"N": [[3.893, 7.761, 8.825], [6.207, 0.402, 3.125], [9.089, 7.205, 7.005], [1.954, 1.591, 4.023], [7.667, 7.853, 4.923], [6.774, 4.389, 3.01], [8.731, 10.973, 9.423], [9.255, 1.653, 11.356], [7.865, 3.797, 10.549], [6.622, 1.373, 9.898], [4.174, 10.061, 7.153], [5.677, 8.466, 0.29], [6.314, 10.149, 5.265], [6.242, 7.01, 2.509], [1.896, 9.992, 8.784], [10.499, 8.978, 8.769], [4.329, 0.586, 5.093], [5.248, 4.627, 0.873], [9.691, 3.953, 7.405], [6.442, 8.229, 7.374], [4.775, 9.266, 3.026], [11.265, 1.994, 5.887], [5.468, 10.092, 9.459], [10.984, 0.101, 7.879], [6.916, 3.239, 7.866], [6.043, 0.56, 7.343], [3.81, 0.863, 9.011], [11.128, 11.152, 3.962], [7.966, 8.124, 9.615], [6.725, 2.326, 1.243], [7.689, 5.684, 8.718], [7.545, 9.434, 2.742], [2.039, 0.354, 6.647], [6.415, 2.48, 5.198], [7.499, 6.306, 0.239], [8.657, 1.361, 6.905], [8.984, 3.086, 4.725], [0.092, 9.22, 6.381], [8.812, 9.044, 0.226], [4.498, 2.57, 3.011], [8.747, 9.888, 6.793], [7.365, 11.221, 0.589], [2.244, 10.169, 4.32], [7.615, 5.088, 5.86]], "Si": [[5.204, 11.027, 6.194], [6.166, 0.71, 1.424], [5.37, 1.561, 4.139], [10.087, 0.193, 2.565], [10.874, 5.525, 10.454], [0.66, 1.271, 7.203], [8.046, 0.587, 10.609], [7.998, 4.519, 7.48], [8.582, 6.491, 5.455], [7.683, 7.772, 3.216], [2.651, 0.323, 4.998], [9.158, 9.345, 9.886], [0.477, 7.475, 3.578], [4.604, 9.635, 10.914], [9.816, 2.48, 3.309], [8.26, 2.96, 0.587], [7.332, 9.078, 6.095], [6.19, 10.172, 3.551], [9.702, 2.612, 6.233], [0.33, 9.967, 8.042], [0.17, 4.035, 0.813], [4.673, 4.233, 10.476], [7.376, 8.006, 11.245], [3.091, 9.736, 2.817], [6.531, 5.619, 1.576], [5.047, 8.898, 8.169], [5.509, 0.37, 8.994], [0.525, 9.68, 4.66], [9.977, 8.684, 7.081], [2.461, 7.138, 1.778], [1.806, 5.166, 7.296], [11.101, 4.554, 8.318], [2.116, 1.422, 0.538], [8.437, 10.19, 1.473], [1.586, 6.915, 10.837], [6.979, 1.875, 6.799], [9.647, 4.34, 1.975], [2.729, 2.529, 2.706], [2.985, 11.086, 7.952], [1.833, 4.755, 2.587], [3.814, 11.28, 0.997], [3.266, 6.123, 9.211], [6.608, 3.11, 9.574], [7.394, 3.843, 4.595], [0.214, 1.454, 4.274], [10.909, 1.601, 0.71], [3.112, 2.263, 9.973], [1.473, 3.047, 8.453], [2.686, 8.733, 9.788], [8.322, 5.441, 10.362], [4.987, 7.99, 1.87], [9.662, 6.423, 3.287], [9.217, 11.356, 7.717], [7.711, 7.302, 8.164], [5.67, 3.419, 2.049], [1.738, 5.807, 4.704]]}}, "structure_relaxed_by_dft": {"cubic_cell_side_angstrom": 11.421, "positions_angstrom": {"N": [[3.886, 7.733, 8.838], [6.198, 0.409, 3.124], [9.094, 7.197, 7.01], [1.946, 1.553, 4.064], [7.687, 7.863, 4.932], [6.761, 4.374, 3.02], [8.741, 10.965, 9.425], [9.245, 1.616, 11.372], [7.885, 3.792, 10.551], [6.625, 1.364, 9.903], [4.173, 10.055, 7.168], [5.71, 8.476, 0.297], [6.329, 10.16, 5.274], [6.244, 7.0, 2.51], [1.9, 9.973, 8.793], [10.513, 8.97, 8.768], [4.325, 0.567, 5.103], [5.241, 4.626, 0.875], [9.709, 3.973, 7.409], [6.444, 8.224, 7.378], [4.8, 9.275, 3.036], [11.269, 2.013, 5.917], [5.464, 10.076, 9.461], [10.991, 0.096, 7.889], [6.929, 3.235, 7.879], [6.037, 0.556, 7.359], [3.815, 0.85, 9.047], [11.099, 11.176, 3.991], [7.982, 8.127, 9.622], [6.713, 2.327, 1.241], [7.697, 5.688, 8.73], [7.555, 9.432, 2.751], [2.04, 0.355, 6.683], [6.402, 2.47, 5.213], [7.508, 6.302, 0.238], [8.661, 1.362, 6.91], [8.975, 3.099, 4.745], [0.077, 9.225, 6.367], [8.837, 9.058, 0.237], [4.463, 2.562, 3.011], [8.747, 9.881, 6.816], [7.342, 11.203, 0.595], [2.219, 10.164, 4.335], [7.608, 5.086, 5.877]], "Si": [[5.207, 11.016, 6.207], [6.136, 0.71, 1.413], [5.357, 1.553, 4.147], [10.071, 0.237, 2.587], [10.862, 5.559, 10.412], [0.659, 1.279, 7.239], [8.035, 0.562, 10.614], [8.004, 4.522, 7.498], [8.573, 6.487, 5.468], [7.65, 7.77, 3.222], [2.65, 0.295, 5.038], [9.177, 9.34, 9.896], [0.266, 7.616, 3.358], [4.619, 9.628, 10.929], [9.789, 2.463, 3.339], [8.257, 2.944, 0.588], [7.34, 9.086, 6.105], [6.195, 10.179, 3.557], [9.703, 2.625, 6.256], [0.343, 9.959, 8.036], [0.109, 3.967, 0.664], [4.691, 4.224, 10.523], [7.384, 8.012, 11.254], [3.107, 9.771, 2.824], [6.541, 5.617, 1.576], [5.036, 8.877, 8.178], [5.513, 0.353, 9.013], [0.497, 9.698, 4.638], [9.981, 8.674, 7.087], [2.457, 7.566, 1.847], [1.971, 5.047, 7.375], [11.157, 4.588, 8.279], [2.107, 1.343, 0.528], [8.441, 10.204, 1.484], [1.599, 6.933, 10.916], [6.975, 1.868, 6.812], [9.66, 4.309, 1.973], [2.693, 2.425, 2.716], [2.988, 11.076, 7.98], [1.616, 4.516, 2.437], [3.843, 11.277, 1.012], [3.288, 6.078, 9.289], [6.605, 3.106, 9.587], [7.373, 3.841, 4.615], [0.216, 1.457, 4.309], [10.926, 1.548, 0.678], [3.124, 2.241, 10.029], [1.54, 3.029, 8.483], [2.694, 8.721, 9.812], [8.342, 5.438, 10.37], [4.993, 7.993, 1.866], [9.598, 6.41, 3.267], [9.222, 11.354, 7.722], [7.712, 7.305, 8.174], [5.652, 3.41, 2.057], [1.959, 6.17, 3.998]]}}, "run_times": ["melt and quenches on learned NEPs in LAMMPS, and an anneal on PET-MAD-S 1.6, 6 runs (100 atoms): 4,408 to 4,628 s each on 4 vCPUs (AMD EPYC).", "r²SCAN+rVV10 relaxation in VASP, 6 runs (100 atoms): 258 to 697 s each on 16 vCPUs (AMD EPYC, Intel Xeon).", "r²SCAN response to a field in VASP, 4 runs (100 atoms): 2,142 to 2,507 s each on 16 vCPUs (AMD EPYC).", "r²SCAN response to a field in VASP (again, by damped steps, as the Born charges had missed their sum rule), 4 runs (100 atoms): 2,549 to 8,492 s each on 16 vCPUs (AMD EPYC).", "r²SCAN+rVV10 force constants in VASP, 4 runs (100 atoms): 505 to 871 s each on 16 vCPUs (AMD EPYC).", "r²SCAN+rVV10 elastic constants in VASP, 6 runs (100 atoms): 764 to 1,198 s each on 16 vCPUs (AMD EPYC, Intel Xeon).", "HSE06 levels in VASP, 4 runs (100 atoms): 105 to 160 s each on 16 vCPUs (AMD EPYC).", "r²SCAN optical spectrum in VASP, 4 runs (100 atoms): 436 to 715 s each on 16 vCPUs (AMD EPYC, Intel Xeon)."]}